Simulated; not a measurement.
{"formula": "CaSe", "space_group": "Fm-3m", "property": "point defect", "of": {"defect": "Eu on Ca's site"}, "method": {"name": "r²SCAN+rVV10 supercell at one k-point, searched from several starting structures in PBEsol, corrected for its size, and set against HSE06's band edges", "program": "VASP 6.6.1, with our DFT code for the band edges and the permittivity, and pydefect 0.10.1 for the correction", "known_error": "Levels of a 4f shell weren't checked against measurement, but in r²SCAN Eu's lay 1.1 and 2.9 eV nearer the valence band, in two crystals, than an empirical model of spectra puts them; formation energies were 0.5 eV off for Schottky and Frenkel pairs, nearly all in halides, and a like calculation of neutral oxygen vacancies was 0.8 eV off."}, "notes": ["Charges from +3 to −1 were calculated, in a supercell of 54 atoms whose images lie 12.5 Å apart. There, at one mean-value k-point, away from Γ, VASP relaxed 16 defect structures with PBEsol, and then, with r²SCAN+rVV10, the best at each charge that the defect held. A relaxation stops, often at its first step in the second functional, once it is predicted to gain under 4 meV more in the first or 8 meV in the second, and that gain is counted. One that runs out of steps may have up to 50 meV left. The size correction (after Kumagai and Oba) uses a static permittivity of 10.8.", "Where Eu has a partly filled d or f shell, its levels are less sure, since r²SCAN misplaces such a shell. Spin–orbit coupling is left out, though it is strong in the f shell of Eu.", "Each charge's spin was set by Hund's rule. Only the nearest neighbours are listed, so longer bonds may be left out. HSE06 often makes so wide a gap too narrow, by a few tenths of an eV or, in the widest, by over 2 eV, so levels may lie further from one edge or both than is given, and one just inside the true gap may be missed. The edges' error also passes into the formation energies of charged states, and of those with a shallow or localised carrier.", "The remaining notes are on the crystal's structure and ground state.", "The gap in r²SCAN+rVV10 is typically 20 to 30% too narrow, by our tests."], "values": {"host_band_gap_eV": 2.97, "stable_charges": [1, 0], "transition_levels": [{"charges": "+1/0", "above_valence_band_eV": 0.88, "below_conduction_band_eV": 2.08}], "formation_energy_with_fermi_level_at_valence_band_top_eV": {"+1": -0.8, "0": 0.08}, "formation_energy_with_fermi_level_in_mid_gap_eV": 0.08, "growth_for_these_energies": {"favours_the_defect": "most", "chemical_potentials_from_elements_at_0_K_eV": {"Eu": -0.03, "Ca": 0.0}, "in_equilibrium_with": ["solid EuSe from the Materials Project"]}, "unpaired_electrons": {"+1": 6, "0": 7}, "capture_of_a_carrier": {"charge_before": 1, "captures": "electron", "zero_phonon_line_eV": 2.08, "relaxation_energy_eV": 0.27, "mean_phonon_energy_meV": 25, "huang_rhys_factor": 10.8, "classical_barrier_to_nonradiative_capture_eV": 3.0, "emission_peak_if_radiative_eV": 1.81, "emission_width_at_300_K_eV": 0.29}}, "structure": {"cell": {"a": 5.908}, "sites": [["Ca", "4a", 0, 0, 0], ["Se", "4b", 0.5, 0.5, 0.5]], "relaxed_in": "r²SCAN+rVV10", "starting_structure": "a measured one from the Crystallography Open Database"}, "ground_state": {"method": "r²SCAN+rVV10", "program": "our DFT code", "energy_above_hull_meV_per_atom": 0, "magnetic_order": "none"}, "notes_on_the_results": {"notes": ["Aligned by the mean electrostatic potential, HSE06's valence-band top lies 0.29 eV below r²SCAN+rVV10's, and its conduction-band bottom 0.22 eV above r²SCAN+rVV10's, whose gap is 2.45 eV with the supercell's settings. Unless it is said below, a deep level stays put while those edges move, so its depth changes by that edge's shift.", "At a charge of +1, with six unpaired electrons and 95% of the atoms' spin on one Eu, it has 6 Se at 2.94 Å, where Ca had 6 Se at 2.95 Å. At a charge of 0, with seven unpaired electrons and 99% of the atoms' spin on one Eu, it has 6 Se at 2.98 Å, where Ca had 6 Se at 2.95 Å.", "At a charge of +1 the defect can capture an electron from the conduction-band bottom, which frees 2.08 eV. The atoms then move, by 1.1 amu^½ Å in mass-weighted distance, and give 0.27 eV to phonons, so the emission peaks at 1.81 eV. Of that relaxation, 0.17 eV is the correction for the cell's size, mostly for the ions' polarisation beyond it. The motion and its forces are only those within the cell. By the forces that set off that motion, the phonons' mean energy is 25 meV, and so the Huang–Rhys factor is 11. That makes the band 0.20 eV wide at half its height in the cold, and 0.29 eV at 300 K. The two states' parabolas cross 3.0 eV up, which is the classical barrier to capture without light. Any error in HSE06's gap passes into these energies. Stiff modes rule the phonons' mean energy, so the Huang–Rhys factor is a lower bound. This isn't the light of a transition within Eu's own d or f shells, which wasn't calculated. In our tests in GaN, this method's emission peaks were 0.15 to 0.9 eV too low.", "With the Fermi level less than 0.80 eV above the valence-band top its energy is below zero, so it would form until it had pushed the Fermi level back."]}, "run_times": {"this_property": ["Our DFT code, r²SCAN single point, 2 runs (2 atoms): 4 s (6×6×6 k-mesh) and 4 s (9×9×9 k-mesh) on 4 vCPUs (AMD EPYC).", "Our DFT code, r²SCAN single point with band energies, 2 runs (2 atoms, 6×6×6 k-mesh): 4 s (bands at 46 k-points) and 4 s (bands at 6 k-points) on 4 vCPUs (AMD EPYC).", "Our DFT code, HSE06 single point (2 atoms, 6×6×6 k-mesh): 4 s on 16 vCPUs (AMD EPYC).", "Our DFT code, r²SCAN single point with band energies (2 atoms, 7×7×7 k-mesh, bands at 4 k-points): 4 s on 4 vCPUs (AMD EPYC).", "Our DFT code, r²SCAN DFPT Γ-point phonons, permittivity and Born charges with their ground state (2 atoms, 6×6×6 k-mesh, further k-points of its own for the field's response): 11 s on 4 vCPUs (AMD EPYC).", "pydefect, finite-size charge corrections, 17 runs: 2 to 4 s each on 4 vCPUs, summing to 45 s.", "Its runs, timed or not, include those on the perfect crystal, and any on an element, but not those behind its hull of competing phases."]}}